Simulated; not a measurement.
{"formula": "VCo5Ga4", "space_group": "P4/mmm", "property": "magnetic moments under pressure", "method": {"name": "r²SCAN, from cells of slightly less and more volume with the shape and atoms relaxed, at 0 K", "program": "dft", "known_error": "In our tests of r²SCAN on three strongly magnetic metals, the net moment's fall with pressure was within 12% of the measured one in two of them, but three times too small in YFe₂, and in 29 crystals whose d ln m/d ln V was 1 or more, another meta-GGA found no magnetic order in half, and typically differed by a factor of two in the rest."}, "notes": ["The remaining notes are on the crystal's structure and ground state.", "r²SCAN puts the magnetic metals Cr, Fe and Co too low in energy beside many of their compounds, so one that has been made can seem unstable, most of all where that element is among its competing phases.", "r²SCAN can give a metal moments that are too large, or that the real one lacks, and can choose the wrong order."], "caution": "The crystal's structure or ground state is in some doubt; see the notes after the results.", "structure": {"cell": {"a": 2.858, "c": 14.416}, "sites": [["V", "1a", 0, 0, 0], ["Co", "1d", 0.5, 0.5, 0.5], ["Co", "2h", 0.5, 0.5, 0.0974], ["Co", "2h", 0.5, 0.5, 0.301], ["Ga", "2g", 0, 0, 0.2009], ["Ga", "2g", 0, 0, 0.4004]], "relaxed_in": "r²SCAN", "starting_structure": "a calculated one from the Alexandria database"}, "values": {"log_moment_slope_with_log_volume": 1.85, "hydrostatic_bulk_modulus_GPa": 184}, "ground_state": {"method": "r²SCAN", "program": "dft", "energy_above_hull_meV_per_atom": 43, "magnetic_order": "antiferromagnetic"}, "notes_on_the_results": {"notes": ["With 2% less and more volume (steps of 0.02 in ln V), and the shape and atoms relaxed, in the same magnetic order, the pressure changes by +3.86 and −3.50 GPa, which is a bulk modulus of 184 GPa. Each 1% of volume changes a by 0.33% and c by 0.33%.", "The integral of the spin density's size, which is 0.59 μB per atom, changes by −3.63% when squeezed and by +3.75% when stretched, so d ln m/d ln V is 1.85.", "The remaining notes are on the crystal's structure and ground state.", "In its magnetic order, a distortion strains the crystal by up to 1.4%, which is averaged out in the structure that is given."]}, "run_times": {"this_property": ["r²SCAN relaxation in a fixed cell, 6 runs (20 atoms, 360 k-points, spin-polarised): from 34 s (1 step) to 81 s (4 steps) on 16 vCPUs (AMD EPYC), summing to 6.0 min."]}}